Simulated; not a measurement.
{"material": "amorphous SiO₂/largely crystalline HfO₂ with an oxide layer of 50% Ga and 50% In", "family": "dipole layers between amorphous silica and largely crystalline hafnia", "design": {"dopant": "Ga", "codopant": "In", "share": 50}, "added_cations_1e14_per_cm2": {"Ga": 3.63, "In": 3.63}, "method": "Learned potentials made this structure. NEP89 quenched the two films, and PET-MAD relaxed them, and then, with every mass set to 25 u, melted the middle of the stack at 5000 K, held it at 3200 K for 4.5 ps, cooled it to 1400 K in 9 ps and then to 100 K, and relaxed it. r²SCAN at 500 eV (PAW, Γ point, dipole correction) then relaxed it for up to 12 steps, towards 0.12 eV/Å. Atoms tagged 0 stayed where the potentials put them, and those tagged 2 moved as one body. The undoped stacks' and crystalline oxides' values were calculated beforehand in the DFT code, with the same PAW files. A threshold shift is the vacuum step of a blank, which is the same stack with a layer of HfO₂, less this stack's.", "check_against_measurements": "This method missed its check: for six elements, differences between mean shifts were 0.32 V off, where 0.25 was allowed and predicting no change gives 0.44. That supports a large change's direction, and not its size. The other quantities are unchecked. No measured shift was compared for Ga. No measured shift was compared for In.", "limits": "There is no silicon channel, gate metal or fixed charge, and the layer was put at the interface by hand. The potentials have no explicit long-range electrostatics. PET-MAD's energies favour large dipoles more than r²SCAN's do, so it probably exaggerates differences between layers. The slab's free faces can set its gap. The melt's height is fixed by an assumed volume for each oxide, which the added thickness mostly repeats.", "note": "This is one small glass. Its step scatters from glass to glass by 0.6 to 1.2 V, depending on the layer, so only the mean of many is a prediction. A state's shares are as the DFT code divides it among the atoms, and another division would give other shares.", "zero_of_the_shifts": "The blank only adds HfO₂ to HfO₂, which should shift nothing, yet its vacuum step lies 0.26 ± 0.05 V from that of the stack with no layer, for an unknown cause. So the zero of these shifts is unsure by about that much, and those from the blank were mostly more negative than the measured ones. This layer's mean shift is negative from the blank and positive from the stack with no layer, so the calculation doesn't show which way it moves a threshold.", "threshold_shift_of_all_cells_V": {"mean": -0.091, "standard_error": 0.069, "cells": 128, "mean_from_the_stack_with_no_layer": 0.173}, "r2SCAN": {"vacuum_step_hafnia_less_silica_eV": -1.528, "slab_gap_eV": 3.438, "highest_filled_state_shares": {"O": 0.95, "Si": 0.0, "Hf": 0.04, "In": 0.0, "Ga": 0.0}, "lowest_empty_state_shares": {"O": 0.55, "Si": 0.02, "Hf": 0.08, "In": 0.28, "Ga": 0.07}, "threshold_shift_V": 0.501, "largest_force_left_eV_per_angstrom": 0.104, "dopants": {"Ga": {"effective_coordination_number": 4.15, "oxygen_bond_angstrom": 1.872, "share_of_its_oxygens_on_Si": 0.31, "share_of_its_oxygens_on_Hf": 0.69}, "In": {"effective_coordination_number": 4.78, "oxygen_bond_angstrom": 2.138, "share_of_its_oxygens_on_Si": 0.27, "share_of_its_oxygens_on_Hf": 0.6}}, "Si_O_Si_bridges": 44, "oxygens_on_one_Si": 8, "O_O_bonds": 0}, "structure_from_the_learned_potentials": {"cell_angstrom": [10.5, 10.5, 29.0], "elements": "O Si O Si O O O O O O Si O Si O O O O Si O Si O O O Si O O Si O O O O Si Si Si O O Si O Si O O O O O O O Si Si Si O Si O Si Si O Si O O O O Si O Si Si O O O O O O Si O O Hf O O O O O O O Hf O O Hf O O Hf Hf Hf Hf O O O O O Hf O O O O O Hf O Hf Hf Hf O Hf O Hf Hf O O O Hf O Hf Hf O O O O Hf O O O O O O Hf O O Hf O O Hf O O Hf Hf O O O In Ga O O O O O Ga O In O Ga O O In In O Ga O O", "tags": "10001100010110110101101110011001111100011100111000100111100001000000010011211212221112221112221121211221212112211211211221221222211222112112221111111111111111111111", "positions_angstrom": [[1.298, 3.117, 10.531], [8.499, 0.38, 6.67], [6.005, 5.307, 8.262], [9.253, 5.872, 7.205], [8.815, 2.388, 11.147], [7.148, 3.994, 9.982], [2.183, 1.842, 8.451], [8.112, 10.235, 8.113], [0.698, 2.908, 6.53], [6.138, 9.056, 9.719], [9.8, 2.844, 7.377], [10.086, 6.248, 10.929], [1.0, 1.823, 9.594], [5.594, 0.103, 7.644], [2.864, 2.93, 12.649], [8.112, 0.21, 12.381], [1.512, 9.627, 8.119], [6.26, 7.916, 10.903], [10.091, 1.973, 8.714], [9.27, 7.338, 10.026], [4.622, 4.14, 10.271], [7.318, 10.379, 5.658], [6.818, 0.961, 10.027], [4.412, 5.366, 11.379], [5.161, 0.162, 12.852], [7.854, 5.862, 6.372], [1.434, 7.113, 6.356], [1.158, 8.947, 12.268], [2.421, 8.579, 10.103], [1.994, 0.681, 6.09], [9.397, 4.352, 7.744], [1.047, 9.32, 10.726], [8.474, 0.038, 13.972], [1.923, 3.919, 11.815], [9.782, 6.644, 13.619], [6.087, 8.344, 12.484], [5.011, 2.874, 6.455], [5.503, 6.865, 6.155], [4.252, 7.87, 6.162], [7.8, 7.413, 10.725], [4.877, 8.936, 14.985], [1.015, 0.443, 10.458], [9.069, 6.907, 8.468], [4.816, 9.271, 5.447], [10.151, 8.698, 10.102], [5.137, 6.709, 10.764], [7.785, 3.636, 11.406], [2.5, 8.381, 8.511], [2.096, 2.129, 6.846], [8.59, 2.023, 6.648], [5.785, 9.44, 13.666], [5.71, 4.23, 5.874], [5.738, 3.947, 9.138], [9.894, 5.544, 12.375], [8.429, 4.78, 12.316], [7.578, 1.334, 11.394], [2.787, 5.301, 11.48], [1.685, 7.072, 7.975], [0.053, 6.23, 6.237], [9.991, 10.393, 6.364], [1.025, 9.971, 6.589], [5.066, 5.053, 12.854], [6.66, 10.376, 8.825], [6.28, 5.552, 6.661], [3.852, 8.416, 7.629], [5.303, 1.534, 5.573], [3.381, 3.003, 6.421], [5.571, 2.79, 8.0], [1.128, 8.597, 5.761], [8.689, 1.4, 14.902], [5.718, 0.02, 6.02], [2.946, 6.941, 5.67], [0.736, 2.67, 19.113], [5.99, 8.289, 19.619], [6.317, 9.26, 21.734], [4.836, 6.403, 15.913], [0.645, 5.27, 19.724], [6.314, 4.013, 21.735], [9.772, 8.02, 16.123], [8.067, 3.687, 23.546], [8.067, 8.938, 23.546], [4.565, 5.127, 22.028], [9.274, 5.506, 17.752], [0.945, 0.163, 19.715], [9.62, 1.428, 19.388], [9.816, 9.261, 21.73], [1.073, 1.244, 23.493], [8.065, 10.376, 22.02], [6.41, 4.017, 19.431], [2.871, 2.338, 19.582], [5.481, 4.866, 14.805], [9.819, 1.286, 21.539], [4.567, 1.244, 23.493], [2.813, 4.014, 21.736], [3.55, 1.143, 14.984], [7.533, 4.864, 15.198], [4.567, 10.375, 22.021], [2.817, 3.833, 18.306], [1.064, 3.685, 23.553], [1.686, 8.145, 14.89], [7.824, 2.45, 19.314], [6.316, 6.537, 21.544], [2.815, 7.791, 23.125], [7.979, 5.171, 20.003], [2.815, 2.538, 23.12], [4.139, 5.432, 17.735], [9.816, 2.54, 23.121], [2.236, 6.126, 17.747], [9.01, 6.142, 15.816], [1.062, 8.938, 23.547], [1.066, 5.125, 22.028], [9.517, 6.473, 19.493], [6.547, 9.483, 17.99], [2.818, 1.291, 21.533], [8.069, 10.49, 19.942], [0.796, 4.451, 17.896], [4.562, 3.685, 23.549], [6.339, 0.872, 19.148], [1.167, 7.509, 16.798], [9.819, 4.01, 21.734], [8.059, 1.248, 23.49], [9.252, 0.302, 17.651], [1.072, 6.497, 23.497], [1.065, 10.377, 22.02], [7.927, 7.818, 19.343], [2.82, 6.541, 21.541], [2.814, 9.265, 21.738], [9.816, 6.536, 21.543], [8.068, 6.496, 23.499], [6.108, 4.396, 17.545], [8.587, 8.846, 17.662], [6.314, 1.287, 21.534], [4.567, 8.934, 23.546], [6.317, 7.788, 23.125], [3.933, 4.161, 16.023], [3.213, 1.107, 18.108], [9.816, 7.793, 23.122], [4.958, 2.44, 19.612], [4.764, 5.153, 19.803], [6.314, 2.539, 23.118], [8.068, 5.126, 22.026], [4.566, 6.494, 23.503], [4.933, 10.038, 19.923], [6.657, 2.563, 12.114], [7.564, 2.922, 16.215], [10.058, 1.265, 16.2], [5.794, 2.836, 14.828], [10.407, 8.039, 18.489], [0.479, 5.608, 16.042], [2.565, 8.945, 17.3], [1.147, 0.464, 16.385], [0.277, 8.295, 13.69], [7.162, 9.754, 14.507], [2.822, 9.811, 15.302], [4.982, 7.369, 18.222], [1.776, 10.392, 18.093], [9.673, 2.94, 16.91], [0.601, 4.5, 12.619], [4.349, 2.195, 16.541], [4.537, 2.024, 13.298], [6.24, 1.611, 17.253], [5.668, 7.96, 16.482], [9.839, 9.776, 14.168], [7.46, 7.524, 16.467]]}, "structure_after_r2SCAN": {"cell_angstrom": [10.5, 10.5, 29.0], "elements": "O Si O Si O O O O O O Si O Si O O O O Si O Si O O O Si O O Si O O O O Si Si Si O O Si O Si O O O O O O O Si Si Si O Si O Si Si O Si O O O O Si O Si Si O O O O O O Si O O Hf O O O O O O O Hf O O Hf O O Hf Hf Hf Hf O O O O O Hf O O O O O Hf O Hf Hf Hf O Hf O Hf Hf O O O Hf O Hf Hf O O O O Hf O O O O O O Hf O O Hf O O Hf O O Hf Hf O O O In Ga O O O O O Ga O In O Ga O O In In O Ga O O", "tags": "10001100010110110101101110011001111100011100111000100111100001000000010011211212221112221112221121211221212112211211211221221222211222112112221111111111111111111111", "positions_angstrom": [[1.252, 3.172, 10.468], [8.499, 0.38, 6.67], [6.005, 5.307, 8.262], [9.253, 5.872, 7.205], [8.808, 2.334, 11.096], [7.142, 3.994, 9.973], [2.183, 1.842, 8.451], [8.112, 10.235, 8.113], [0.698, 2.908, 6.53], [6.168, 9.059, 9.704], [9.8, 2.844, 7.377], [10.112, 6.229, 10.831], [0.997, 1.841, 9.58], [5.594, 0.103, 7.644], [2.858, 3.014, 12.546], [8.025, 0.089, 12.203], [1.512, 9.627, 8.119], [6.256, 7.885, 10.844], [10.091, 1.973, 8.714], [9.27, 7.351, 10.004], [4.588, 4.132, 10.226], [7.318, 10.379, 5.658], [6.749, 1.016, 9.957], [4.369, 5.406, 11.267], [5.09, 0.089, 12.639], [7.854, 5.862, 6.372], [1.434, 7.113, 6.356], [1.09, 9.021, 12.26], [2.403, 8.59, 10.105], [1.994, 0.681, 6.09], [9.397, 4.352, 7.744], [1.032, 9.351, 10.704], [8.334, 0.014, 13.804], [1.905, 3.986, 11.724], [9.664, 6.655, 13.454], [6.056, 8.263, 12.424], [5.011, 2.874, 6.455], [5.503, 6.865, 6.155], [4.252, 7.87, 6.162], [7.805, 7.39, 10.709], [4.729, 8.902, 14.802], [1.026, 0.472, 10.454], [9.069, 6.907, 8.468], [4.816, 9.271, 5.447], [10.13, 8.72, 10.094], [5.107, 6.726, 10.623], [7.789, 3.59, 11.373], [2.5, 8.381, 8.511], [2.096, 2.129, 6.846], [8.59, 2.023, 6.648], [5.672, 9.398, 13.53], [5.71, 4.23, 5.874], [5.738, 3.947, 9.138], [9.884, 5.535, 12.267], [8.452, 4.738, 12.244], [7.546, 1.309, 11.312], [2.742, 5.368, 11.344], [1.685, 7.072, 7.975], [0.053, 6.23, 6.237], [9.991, 10.393, 6.364], [1.025, 9.971, 6.589], [5.041, 5.113, 12.716], [6.66, 10.376, 8.825], [6.28, 5.552, 6.661], [3.852, 8.416, 7.629], [5.303, 1.534, 5.573], [3.381, 3.003, 6.421], [5.571, 2.79, 8.0], [1.128, 8.597, 5.761], [8.537, 1.428, 14.635], [5.718, 0.02, 6.02], [2.946, 6.941, 5.67], [0.553, 2.511, 18.92], [5.786, 8.127, 19.36], [6.031, 9.093, 21.381], [4.645, 6.367, 15.699], [0.386, 5.099, 19.418], [6.029, 3.847, 21.382], [9.612, 7.923, 15.844], [7.782, 3.52, 23.193], [7.781, 8.772, 23.194], [4.279, 4.961, 21.676], [9.043, 5.34, 17.434], [0.596, -0.051, 19.4], [9.388, 1.308, 19.024], [9.53, 9.095, 21.378], [0.788, 1.078, 23.141], [7.78, 10.21, 21.668], [6.153, 3.852, 19.088], [2.657, 2.269, 19.302], [5.339, 4.812, 14.653], [9.533, 1.12, 21.187], [4.282, 1.078, 23.14], [2.527, 3.848, 21.383], [3.349, 1.046, 14.728], [7.409, 4.712, 14.973], [4.281, 10.208, 21.669], [2.57, 3.643, 17.881], [0.778, 3.518, 23.201], [1.57, 8.01, 14.715], [7.559, 2.29, 18.969], [6.03, 6.371, 21.191], [2.53, 7.624, 22.772], [7.696, 5.018, 19.658], [2.529, 2.372, 22.768], [3.879, 5.332, 17.441], [9.53, 2.374, 22.769], [2.007, 6.0, 17.552], [8.834, 6.037, 15.523], [0.776, 8.772, 23.195], [0.78, 4.959, 21.675], [9.253, 6.304, 19.156], [6.283, 9.287, 17.621], [2.532, 1.125, 21.18], [7.793, 10.313, 19.571], [0.562, 4.276, 17.597], [4.276, 3.518, 23.196], [6.067, 0.705, 18.795], [0.986, 7.386, 16.595], [9.533, 3.844, 21.382], [7.773, 1.082, 23.138], [9.017, 0.155, 17.295], [0.786, 6.331, 23.144], [0.779, 10.211, 21.667], [7.7, 7.664, 19.02], [2.535, 6.374, 21.188], [2.528, 9.099, 21.386], [9.53, 6.37, 21.191], [7.782, 6.33, 23.146], [5.86, 4.255, 17.201], [8.381, 8.715, 17.354], [6.028, 1.121, 21.182], [4.281, 8.768, 23.194], [6.031, 7.622, 22.773], [3.695, 4.12, 15.698], [2.994, 0.969, 17.888], [9.53, 7.627, 22.77], [4.733, 2.287, 19.286], [4.457, 4.924, 19.48], [6.028, 2.373, 22.766], [7.782, 4.96, 21.673], [4.28, 6.328, 23.15], [4.68, 9.869, 19.579], [6.664, 2.526, 12.072], [7.365, 2.784, 15.983], [9.907, 1.118, 15.909], [5.601, 2.771, 14.63], [10.172, 7.875, 18.212], [0.299, 5.477, 15.796], [2.388, 8.812, 17.088], [0.998, 0.348, 16.154], [0.134, 8.294, 13.608], [7.029, 9.77, 14.388], [2.668, 9.706, 15.09], [4.772, 7.176, 18.024], [1.581, 10.253, 17.866], [9.515, 2.738, 16.785], [0.607, 4.541, 12.573], [4.07, 2.155, 16.293], [4.427, 1.924, 13.111], [5.974, 1.462, 16.936], [5.491, 7.911, 16.307], [9.714, 9.802, 14.076], [7.28, 7.38, 16.159]]}, "run_times": ["melt and quench of 2 cells with the learned potential PET-MAD, 64 runs (164 atoms): 2,065 to 4,685 s each on 4 vCPUs (AMD EPYC, Intel Xeon).", "r²SCAN relaxation, 128 runs (164 atoms): 97 to 764 s each on 16 vCPUs (AMD EPYC, Intel Xeon).", "HSE06 single point, 4 runs (164 atoms): 404 to 773 s each on 16 vCPUs (AMD EPYC, Intel Xeon)."]}